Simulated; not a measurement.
{"formula": "SrPtGe", "space_group": "P2_13", "property": "plasma frequency and Fermi velocity", "method": {"name": "r²SCAN", "program": "The DFT code and BoltzTraP2 26.3.1", "known_error": "In our tests on 28 metals, its plasma frequencies missed the measured ones by 13% in the median and were mostly too high, most of all in the magnets Fe and FeSn, at 1.7 and 2.6 times the measured."}, "notes": ["BoltzTraP2 interpolated the bands from 48 irreducible k-points. The sums over the Fermi surface are at 300 K, without spin–orbit coupling. The plasma frequency is Drude's, unscreened. All electrons are taken to have one mean free path λ, which isn't calculated. Correlations that make electrons heavier are left out."], "structure": {"cell": {"a": 6.627}, "sites": [["Sr", "4a", 0.1176, 0.1176, 0.1176], ["Pt", "4a", 0.8336, 0.8336, 0.8336], ["Ge", "4a", 0.4156, 0.4156, 0.4156]], "relaxed_in": "r²SCAN", "starting_structure": "a calculated one from the Materials Project"}, "values": {"plasma_frequency_eV": 2.75, "rms_fermi_velocity_1e5_m_per_s": 6.23, "resistivity_times_mean_free_path_1e-16_ohm_m2": 41.0}, "ground_state": {"method": "r²SCAN", "program": "dft", "energy_above_hull_meV_per_atom": 0, "magnetic_order": "none"}, "run_times": {"this_property": ["r²SCAN single point with band energies (12 atoms, 250 k-points, bands at 22 k-points): 21 s on 4 vCPUs (AMD EPYC).", "r²SCAN single point with band energies, 2 runs (12 atoms, 250 k-points): 13 s (bands at 48 k-points) and 37 s (bands at 320 k-points) on 16 vCPUs (AMD EPYC).", "BoltzTraP2, band interpolation and Boltzmann transport, 2 runs (12 atoms, 6 bands): 3 s (48 irreducible k-points) and 4 s (22 irreducible k-points) on 4 vCPUs (AMD EPYC).", "Together these used 15 vCPU-minutes."]}}